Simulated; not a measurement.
{"formula": "WMoS4", "space_group": "P-3m1", "property": "Seebeck coefficient against doping and temperature", "of": {"carriers": "electrons"}, "method": {"name": "Boltzmann equation at a constant relaxation time, on r²SCAN's bands with spin–orbit coupling and without rVV10", "program": "The DFT code and BoltzTraP2 26.3.1", "known_error": "In our tests on 18 doped crystals with gaps under 1 eV in r²SCAN, it missed 76 measured coefficients by 24 μV/K in the median, and nine in ten by under 100. Our checks add no k-points between the lines that a note describes, so a value can occasionally be off by several times what they show, above all where many bands cross near an edge, as in a supercell."}, "notes": ["Each mass is that of one parabolic band with as many electrons and the same conductivity or Seebeck coefficient. Those are of the electrons alone, and count the undoped crystal's own among them.", "The values without an axis are for grains of all orientations side by side.", "While one sign of carrier conducts, the coefficient depends on how the relaxation time changes with energy, and not on its length. The second set of values has scattering in proportion to the density of states, which in doped crystals missed measurements by more, nearly always falling short, and sometimes had the wrong sign.", "The highest power factor is sought among the dopings of 10¹⁷ to 10²¹ per cm³ that give the coefficient the carriers' own sign, and leave the Fermi level within 0.5 eV of the gap.", "Doping only moves the Fermi level in the static crystal's bands, which is crude at 10²¹ per cm³. Phonon drag and polarons are left out, and whether the crystal can be so doped or so heated isn't calculated."], "caution": "Some of these results are doubtful; see the notes after them.", "values": {"net_doping_per_cm3": [1e+18, 1e+19, 1e+20, 1e+21], "seebeck_coefficient_microvolt_per_K": {"300 K": [-602, -404, -215, -64], "600 K": [-690, -492, -296, -117], "900 K": [-524, -537, -343, -156]}, "seebeck_coefficient_with_scattering_by_density_of_states_microvolt_per_K": {"300 K": [-544, -346, -158, -46], "600 K": [-636, -440, -246, -79], "900 K": [61, -468, -293, -109]}, "seebeck_coefficient_by_axis_microvolt_per_K": {"a": {"300 K": [-599, -402, -214, -65], "600 K": [-689, -491, -296, -117], "900 K": [-530, -536, -342, -154]}, "c": {"300 K": [-658, -457, -241, -26], "600 K": [-692, -494, -294, -131], "900 K": [-410, -553, -362, -190]}}, "conductivity_over_relaxation_time_1e18_per_ohm_m_s": {"300 K": [0.037, 0.37, 3.6, 29], "600 K": [0.032, 0.31, 3.1, 27], "900 K": [0.037, 0.27, 2.7, 24]}, "conductivity_over_relaxation_time_by_axis_1e18_per_ohm_m_s": {"a": {"300 K": [0.054, 0.53, 5.2, 42], "600 K": [0.045, 0.45, 4.4, 38], "900 K": [0.052, 0.39, 3.8, 34]}, "c": {"300 K": [0.0043, 0.043, 0.5, 3.2], "600 K": [0.0042, 0.042, 0.42, 3.3], "900 K": [0.0056, 0.038, 0.37, 3.4]}}, "undoped_seebeck_coefficient_microvolt_per_K": {"600 K": -110, "900 K": -37}, "undoped_seebeck_coefficient_with_scattering_by_density_of_states_microvolt_per_K": {"600 K": 636, "900 K": 461}, "undoped_seebeck_coefficient_by_axis_microvolt_per_K": {"a": {"600 K": -119, "900 K": -53}, "c": {"600 K": 54, "900 K": 195}}, "undoped_conductivity_over_relaxation_time_1e18_per_ohm_m_s": {"600 K": 0.00066, "900 K": 0.025}, "undoped_conductivity_over_relaxation_time_by_axis_1e18_per_ohm_m_s": {"a": {"600 K": 0.00094, "900 K": 0.035}, "c": {"600 K": 0.0001, "900 K": 0.0048}}, "undoped_carriers_of_each_sign_per_cm3": {"600 K": 1.1e+16, "900 K": 4.4e+17}, "fermi_level_above_the_conduction_band_bottom_eV": {"300 K": [-0.12, -0.06, 0.01, 0.13], "600 K": [-0.3, -0.18, -0.05, 0.11], "900 K": [-0.48, -0.32, -0.13, 0.08]}, "conductivity_mass_in_electron_masses": {"300 K": [0.76, 0.76, 0.78, 0.97], "600 K": [0.89, 0.9, 0.91, 1.1], "900 K": [1.0, 1.0, 1.1, 1.2]}, "seebeck_mass_in_electron_masses": {"300 K": [2.3, 2.3, 2.4, 2.2], "600 K": [2.3, 2.3, 2.3, 2.2], "900 K": [2.2, 2.2, 2.2, 2.2]}, "highest_power_factor_over_relaxation_time_1e10_W_per_m_K2_s": {"300 K": 19, "600 K": 40, "900 K": 58}, "doping_at_that_power_factor_per_cm3": {"300 K": 3e+20, "600 K": 5e+20, "900 K": 8e+20}, "seebeck_coefficient_at_that_power_factor_microvolt_per_K": {"300 K": -148, "600 K": -164, "900 K": -170}, "gap_of_these_bands_eV": 0.96}, "structure": {"cell": {"a": 3.172, "c": 24.925}, "sites": [["W", "2d", "1/3", "2/3", 0.1253], ["Mo", "2d", "1/3", "2/3", 0.6247], ["S", "2d", "1/3", "2/3", 0.3128], ["S", "2d", "1/3", "2/3", 0.4377], ["S", "2d", "1/3", "2/3", 0.8121], ["S", "2d", "1/3", "2/3", 0.9374]], "relaxed_in": "r²SCAN+rVV10", "starting_structure": "a calculated one from the Alexandria database"}, "ground_state": {"method": "r²SCAN+rVV10", "program": "dft", "energy_above_hull_meV_per_atom": 0, "magnetic_order": "none"}, "notes_on_the_results": {"notes": ["The undoped crystal's own electrons and holes change the coefficient by 10 μV/K or more up to 10¹⁸ per cm³ at 900 K, and the second set's often at heavier doping and lower temperature too. Those values hang on the gap, and on giving electrons and holes the same relaxation time. r²SCAN usually makes a gap too narrow. HSE06 gives these bands a gap of 1.33 eV.", "The bands have a gap of 0.96 eV, against a gap of 0.98 eV without spin–orbit coupling.", "The sums count the calculated bands' states within 1.2 eV of the band edges, with BoltzTraP2's limit on the Fermi function's argument (fd._FD_XMAX) set to 60. For the second set, our script finds the mean squared velocity at each energy in bins of 0.005 meV, on up to eight randomly shifted k-meshes.", "BoltzTraP2 interpolated the bands from 684 k-points that symmetry leaves distinct, and misses further points near the edges by about 1 meV. The crystal's lattice planes lie up to 24.9 Å apart, so each k-point near a band edge was put on a line of 16 across the zone, at right angles to those planes. As a check, the sums were repeated with lines of half as many, and with a Fourier series that is smoother from one line to the next, each time with other random shifts. That changes the given tables of Seebeck coefficients and conductivities by 5% or less, with a coefficient's size taken as at least 86 μV/K and at most 500.", "The undoped values hang on the gap, and the coefficient above all on the assumption that electrons and holes have the same relaxation time. At 600 and 900 K the two sets disagree even in its sign, so the bands alone don't settle it. At 600 K they hold only for a perfect crystal, since a real one's defects can outnumber so few carriers. At 300 K so few carriers cross the gap that they aren't given.", "The remaining notes are on the crystal's structure and ground state.", "The crystal's relaxation moved far from the starting structure.", "At its size, the gap in r²SCAN+rVV10 is typically 20 to 40% too narrow, by our tests, and can be under half the real one."]}, "run_times": {"this_property": ["r²SCAN single point, 2 runs (12 atoms): 4 s (49 k-points) and 21 s (225 k-points) on 4 vCPUs.", "r²SCAN single point with band energies (12 atoms, 144 k-points, bands at 122 k-points): 8 s on 16 vCPUs (AMD EPYC).", "r²SCAN single point with band energies, 2 runs (12 atoms, 144 k-points): 6 s (bands at 21 k-points) and 20 s (bands at 17 k-points) on 4 vCPUs.", "r²SCAN+SOC single point with band energies, 6 runs (12 atoms, 144 k-points): from 11 s (bands at 27 k-points) to 81 s (bands at 204 k-points) on 16 vCPUs, summing to 4.1 min.", "BoltzTraP2, band interpolation and Boltzmann transport, 3 runs (12 atoms, 12 bands): from 24 s (348 irreducible k-points) to 1.9 min (684 irreducible k-points) on 4 vCPUs (AMD EPYC), summing to 3.8 min.", "Together these used 86 vCPU-minutes."]}}